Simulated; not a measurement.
{"formula": "BaRh2Sn2", "space_group": "Fddd", "property": "band gap", "method": {"name": "HSE06, without phonons or spin–orbit coupling", "program": "dft", "known_error": "In our tests HSE06 closed several narrow gaps, of up to 0.3 eV, and an optical one of 0.75 eV. A zero can also be false where the real crystal has a lower symmetry."}, "values": {"band_gap_eV": 0.0, "band_gap_with_spin_orbit_eV": null}, "structure": {"origin_choice": 2, "cell": {"a": 6.452, "b": 11.417, "c": 13.754}, "sites": [["Ba", "8a", 0.125, 0.125, 0.125], ["Rh", "16g", 0.125, 0.125, 0.5119], ["Sn", "16f", 0.125, 0.4422, 0.125]], "relaxed_in": "r²SCAN", "starting_structure": "a calculated one from the Alexandria database"}, "ground_state": {"method": "r²SCAN", "program": "dft", "energy_above_hull_meV_per_atom": 22, "band_gap_eV": 0.0, "band_gap_with_spin_orbit_eV": 0.0, "magnetic_order": "none"}, "notes_on_the_results": {"notes": ["HSE06 with spin–orbit coupling wasn't run, since so plain a metal would have no gap with it either.", "The remaining notes are on the crystal's structure and ground state.", "The crystal lies 22 meV per atom above another structure of this formula, one built by analogy with a form of BaRh₂Ge₂, in space group I4/mmm."]}, "run_times": {"this_property": ["HSE06 single point with band energies (10 atoms, 75 k-points, bands at 11 k-points): 35 s on 16 vCPUs (Intel Xeon)."]}}